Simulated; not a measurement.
{"formula": "UFe4P12", "space_group": "Im-3", "property": "electronic permittivity and Born charges", "method": {"name": "HSE06 perturbation theory, with the ions held, on the structure from r²SCAN, in its magnetic order and averaged over that order's domains", "program": "dft", "known_error": "In our tests of HSE06 on 15 magnetic insulators, beside four in which it gave no value or didn't finish, the electronic permittivity was typically 6% from the measured one, and no crystal's mean error was much over 10%, except in two compounds of Eu, whose values were 20 and 51% too high."}, "notes": ["The structure's stability wasn't tested in HSE06.", "The values leave out spin–orbit coupling.", "The remaining notes are on the crystal's structure and ground state.", "A partly filled 5f shell has several states in r²SCAN, and a calculation can end in one that is up to 0.1 eV per atom above the lowest, with another gap and another ranking of the magnetic orders.", "The ground state's moments on uranium are the spins alone, without the orbital moments that spin–orbit coupling brings. The real moments on uranium, and their order, may be quite different, or they may vanish.", "r²SCAN can choose the wrong magnetic order, or give one to a crystal that really has none."], "caution": "Some of these results are doubtful; see the notes after them.", "values": {"electronic_permittivity": null, "refractive_index": null, "principal_refractive_indices": null, "birefringence": null, "reflectance_below_the_gap": null, "electronic_polarisability_Å3_per_formula_unit": null, "electronic_permittivity_tensor": null, "born_charges_e": null}, "structure": {"cell": {"a": 7.746}, "sites": [["U", "2a", 0, 0, 0], ["Fe", "8c", 0.25, 0.25, 0.25], ["P", "24g", 0, 0.1511, 0.35]], "relaxed_in": "r²SCAN", "starting_structure": "a calculated one from the Materials Project"}, "measured": ["The measured electronic permittivity is 17, at room temperature, by infrared reflectance, on a single crystal (Dordevic et al., arXiv:cond-mat/9906056, 1999)."], "ground_state": {"method": "r²SCAN", "program": "dft", "energy_above_hull_meV_per_atom": 0, "magnetic_order": "ferromagnetic", "kind_of_order_is_decided_in_this_method": false}, "notes_on_the_results": {"notes": ["The numbers that follow are only as calculated, and are too unsure to count as results. The response to a field didn't converge with the k-points of our usual mesh, and a run on a finer one gave no result.", "Electronic permittivity ε∞, with the ions held: 16.93. Well below the gap and above the vibrations, the mean gives a refractive index of 4.114.", "Born charges in e, as means over directions: U +5.72, Fe −6.76, P +1.78 (principal values +1.19, +2.01 and +2.13).", "Where the gap without exact exchange is narrow or closed, as it is here, HSE06's electronic permittivity can be far off.", "The remaining notes are on the crystal's structure and ground state.", "In r²SCAN, a gap as narrow as this crystal's is often half the real one, or less."]}, "run_times": {"this_property": ["HSE06 single point (17 atoms, 32 k-points, spin-polarised): 4.4 min on 16 vCPUs (Intel Xeon).", "HSE06 DFPT permittivity and Born charges with their ground state (17 atoms, 32 k-points, spin-polarised): 27 min on 32 vCPUs (AMD EPYC).", "PBEsol+U single point, 4 runs (spin-polarised): from 28 s (34 atoms, 30 k-points) to 57 s (34 atoms, 96 k-points) on 16 vCPUs, summing to 2.5 min.", "PBEsol+U search for the lowest filling of the orbitals (34 atoms, 9 k-points, spin-polarised, light settings): 3.5 min on 4 vCPUs (AMD EPYC).", "PBEsol+U single point with band energies, 3 runs (17 atoms, 180 k-points, spin-polarised): from 26 s (bands at 34 k-points) to 49 s (bands at 173 k-points) on 16 vCPUs (Intel Xeon), summing to 1.7 min.", "HSE06 DFPT permittivity and Born charges with their ground state, unfinished (17 atoms, 180 k-points, spin-polarised): 11 h on 32 vCPUs (Intel Xeon).", "Together these used 376 vCPU-hours."]}}